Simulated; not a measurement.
{"material": "amorphous Hf₅₀La₅₀ oxide", "family": "amorphous high-κ oxides", "design": {"base": "Hf", "second": "La", "second_percent": 50, "third": null, "third_percent": 0, "fourth": null, "fourth_percent": 0, "nitrogen": 0}, "nominal_atomic_percent": {"Hf": 18.18, "La": 18.18, "O": 63.64}, "method": "One cell of this glass, which learned potentials quenched from the melt and DFT then relaxed. One cell's values scatter about the glass's. Springs kept the hot anions from pairing. So fast a quench leaves more disorder than a real glass has, and the composition may really crystallise or unmix. VASP then calculated the cells in r²SCAN+rVV10 at one k-point, without spin. A learned potential proposes how the ions follow a strain or a field, and directions in which it slides are pinned. That can leave one cell's modulus a fifth too high. The moduli are Voigt's averages, an upper bound. Neighbours are counted within 1.32 times the cation's usual distance to its three nearest anions, and their means are over the cations. The mean bond length averages each kind of bond's median. The formation energy is from the elements' crystals and molecules, with no correction. The electrons' responses are plain r²SCAN's. The spectrum is of independent electrons on a finer mesh, with the empty bands raised by HSE06's shift. Tauc's line is fitted where α is 30,000 to 200,000 per cm, and no gap is given where it ends well below the cells' lowest transitions. The index is at 633 nm, from ε∞ in a finite field, with that spectrum's dispersion.", "check_against_measurements": {"summary": "Against measurements on dense films and bulk glasses of oxides and oxynitrides, this method's mean error, and its root-mean-square error in a change, were: density 1% low and 5% (45 cases); Young's modulus 18% low and 21% (29 cases); index 1% high and 3% (34 cases); dielectric constant κ 3% low and 37% (76 cases); Tauc gap 13% low and 23% (31 cases, and 1 with no value). Over amorphous materials of all sorts, they were 1% high and 2% for 50 bond lengths, and 1% high and 13% for 53 coordination numbers. No formation energy or thermal conductivity was compared.", "properties": {"density": {"bar": "met", "least_change_taken_as_resolved": "12%"}, "Young's modulus": {"bar": "missed, with an error in a change of 21% (23% among films), against a bar of 11% and 64% for predicting no change", "least_change_taken_as_resolved": "26%"}, "refractive index": {"bar": "missed, with an error in a change of 4.1% among films, against a bar of 3.5% and 19% for predicting no change", "least_change_taken_as_resolved": "7%"}, "dielectric constant κ": {"bar": "missed, with an error in a change of 37% (45% among films), against a bar of 15% and 90% for predicting no change", "least_change_taken_as_resolved": "57%"}, "Tauc gap": {"bar": "missed, with an error in a change of 23%, against a bar of 9% and 39% for predicting no change", "least_change_taken_as_resolved": "26%"}, "mean bond length": {"bar": "missed, with an error in a change of 2.7% among films, against a bar of 2% and 22% for predicting no change", "least_change_taken_as_resolved": "4%"}, "mean coordination number": {"bar": "missed, with an error in a change of 13% (15% among films), against a bar of 10% and 69% for predicting no change", "least_change_taken_as_resolved": "17%"}}}, "known_limit": "In the comparison with measurements, five of nine films with much La or Zr had a calculated κ of 1.6 to 1.8 times the measured one, though two of LaLuO₃ had a third too little. So a rise in κ that comes from adding either may not be real.", "atoms_in_the_cell": {"Hf": 18, "La": 18, "O": 63}, "density_g_per_cm3": 7.894, "youngs_modulus_gpa": 99.679, "mean_coordination": 6.722, "mean_bond_length_angstrom": 2.333, "formation_energy_ev_per_atom": -3.783, "bulk_modulus_gpa": 90.899, "shear_modulus_gpa": 37.836, "failures": [], "structure_from_the_learned_potential": {"cubic_cell_side_angstrom": 11.289, "positions_angstrom": {"Hf": [[1.881, 5.225, 0.197], [7.237, 7.58, 5.267], [9.911, 10.261, 8.644], [0.752, 10.554, 11.025], [0.781, 10.719, 3.077], [10.665, 1.4, 6.252], [5.359, 10.291, 6.98], [3.776, 7.286, 7.203], [2.498, 0.829, 8.732], [4.135, 4.363, 2.328], [0.695, 7.153, 9.467], [10.032, 4.902, 0.873], [4.685, 9.995, 3.822], [6.012, 1.097, 10.106], [7.231, 9.733, 11.086], [4.836, 4.789, 5.403], [9.216, 5.031, 7.464], [6.433, 1.841, 2.555]], "La": [[1.655, 9.893, 6.359], [7.165, 2.105, 6.984], [6.917, 7.339, 8.622], [8.306, 10.675, 4.821], [9.954, 8.068, 1.955], [9.436, 1.143, 1.189], [4.069, 4.042, 8.987], [3.404, 1.117, 0.852], [3.659, 1.734, 4.948], [10.7, 7.454, 5.705], [11.269, 2.715, 9.736], [8.64, 4.231, 4.143], [2.581, 7.339, 3.5], [7.122, 4.243, 11.097], [0.947, 3.406, 3.211], [3.901, 8.562, 10.423], [1.276, 4.487, 6.731], [6.318, 7.205, 2.042]], "O": [[5.748, 2.157, 0.717], [0.613, 0.429, 7.762], [8.318, 9.281, 9.436], [7.37, 6.143, 3.898], [9.026, 8.429, 4.37], [5.805, 0.193, 5.336], [4.85, 8.805, 8.239], [8.129, 5.383, 9.112], [11.195, 8.977, 10.027], [2.306, 5.361, 2.25], [7.723, 4.233, 6.343], [10.851, 9.101, 7.307], [11.086, 11.043, 4.997], [1.992, 10.575, 1.375], [6.424, 2.905, 9.239], [0.526, 8.642, 3.475], [4.099, 9.06, 5.672], [3.496, 4.071, 0.192], [7.823, 0.442, 2.801], [3.035, 4.063, 4.727], [8.05, 3.06, 2.088], [3.439, 0.103, 7.082], [4.181, 8.663, 2.45], [8.399, 6.036, 1.022], [10.718, 10.227, 1.451], [10.415, 0.266, 10.199], [10.485, 5.048, 2.789], [3.517, 5.269, 6.936], [4.557, 5.921, 3.637], [6.206, 0.278, 8.282], [2.571, 10.772, 4.176], [10.928, 6.182, 8.025], [8.001, 9.04, 1.443], [2.236, 7.866, 8.396], [6.199, 7.989, 10.879], [2.126, 2.769, 8.201], [0.137, 1.3, 2.589], [4.87, 0.479, 2.844], [7.053, 9.238, 6.57], [9.378, 3.326, 11.039], [2.006, 7.285, 5.786], [8.529, 6.869, 6.702], [0.544, 3.762, 0.69], [2.172, 7.21, 11.121], [6.414, 8.969, 3.945], [1.586, 5.08, 9.482], [1.475, 1.217, 10.638], [11.08, 6.322, 0.005], [5.342, 10.6, 11.007], [3.067, 2.573, 2.571], [8.987, 1.882, 5.188], [5.608, 5.172, 1.262], [10.253, 3.15, 7.616], [7.745, 0.438, 10.948], [9.142, 0.247, 7.287], [5.54, 3.299, 3.731], [0.899, 2.455, 5.438], [4.689, 6.362, 8.961], [4.043, 1.588, 9.802], [10.447, 5.094, 5.619], [5.031, 3.052, 6.465], [2.396, 10.322, 9.773], [5.609, 6.622, 6.205]]}}, "structure_relaxed_by_dft": {"cubic_cell_side_angstrom": 11.224, "positions_angstrom": {"Hf": [[1.855, 5.193, 0.19], [7.209, 7.535, 5.244], [9.854, 10.206, 8.573], [0.737, 10.494, 10.965], [0.772, 10.657, 3.062], [10.602, 1.394, 6.206], [5.337, 10.23, 6.939], [3.757, 7.24, 7.167], [2.475, 0.817, 8.679], [4.106, 4.343, 2.35], [0.673, 7.123, 9.396], [9.955, 4.852, 0.87], [4.651, 9.951, 3.789], [5.985, 1.103, 10.05], [7.183, 9.684, 11.037], [4.933, 4.782, 5.379], [9.15, 5.0, 7.416], [6.408, 1.839, 2.529]], "La": [[1.645, 9.816, 6.323], [7.142, 2.085, 6.951], [6.881, 7.326, 8.565], [8.283, 10.593, 4.765], [9.925, 7.991, 1.903], [9.402, 1.148, 1.179], [4.041, 4.016, 8.943], [3.382, 1.107, 0.842], [3.632, 1.753, 4.954], [10.655, 7.38, 5.628], [11.191, 2.705, 9.658], [8.583, 4.198, 4.105], [2.585, 7.316, 3.483], [7.051, 4.254, 11.019], [0.942, 3.421, 3.222], [3.874, 8.513, 10.392], [1.3, 4.487, 6.7], [6.283, 7.184, 2.048]], "O": [[5.7, 2.179, 0.709], [0.562, 0.398, 7.728], [8.261, 9.249, 9.382], [7.203, 6.015, 3.964], [8.966, 8.307, 4.283], [5.783, 0.193, 5.301], [4.82, 8.768, 8.209], [8.079, 5.368, 9.061], [11.098, 8.917, 9.998], [2.288, 5.356, 2.232], [7.611, 4.244, 6.296], [10.798, 8.987, 7.291], [10.996, 10.946, 4.957], [1.994, 10.489, 1.365], [6.387, 2.898, 9.176], [0.527, 8.575, 3.46], [4.058, 8.97, 5.635], [3.463, 4.036, 0.182], [7.798, 0.447, 2.78], [3.077, 4.064, 4.667], [8.027, 3.061, 2.045], [3.423, 0.095, 7.034], [4.187, 8.633, 2.387], [8.344, 6.023, 1.055], [10.653, 10.197, 1.462], [10.335, 0.275, 10.131], [10.433, 5.087, 2.782], [3.54, 5.238, 6.878], [4.53, 5.923, 3.644], [6.187, 0.264, 8.238], [2.568, 10.689, 4.151], [10.874, 6.09, 7.971], [7.97, 8.999, 1.45], [2.22, 7.84, 8.344], [6.172, 7.939, 10.836], [2.101, 2.736, 8.128], [0.153, 1.317, 2.596], [4.852, 0.49, 2.818], [7.031, 9.172, 6.554], [9.299, 3.318, 10.927], [1.962, 7.191, 5.758], [8.511, 6.83, 6.665], [0.518, 3.73, 0.697], [2.116, 7.182, 11.062], [6.374, 8.916, 3.94], [1.587, 5.039, 9.404], [1.456, 1.21, 10.577], [10.989, 6.266, 11.195], [5.293, 10.56, 10.974], [3.048, 2.56, 2.563], [8.944, 1.898, 5.122], [5.546, 5.172, 1.254], [10.136, 3.086, 7.554], [7.702, 0.453, 10.91], [9.061, 0.216, 7.186], [5.558, 3.296, 3.717], [0.95, 2.399, 5.418], [4.647, 6.329, 8.949], [4.021, 1.567, 9.726], [10.401, 5.022, 5.568], [5.009, 3.023, 6.444], [2.365, 10.254, 9.707], [5.615, 6.607, 6.244]]}}, "run_times": ["melt and quench on the learned potential PET-MAD-S 1.6, 6 runs (99 atoms): 11,687 to 22,250 s each on 4 vCPUs (AMD EPYC).", "r²SCAN+rVV10 relaxation in VASP, 6 runs (99 atoms): 528 to 6,086 s each on 16 vCPUs (AMD EPYC, Intel Xeon).", "r²SCAN response to a field in VASP, 4 runs (99 atoms): 1,940 to 4,527 s each on 16 vCPUs (AMD EPYC, Intel Xeon).", "r²SCAN+rVV10 force constants in VASP, 4 runs (99 atoms): 1,030 to 1,768 s each on 16 vCPUs (AMD EPYC, Intel Xeon).", "r²SCAN+rVV10 elastic constants in VASP, 6 runs (99 atoms): 1,671 to 4,473 s each on 16 vCPUs (AMD EPYC, Intel Xeon).", "HSE06 levels in VASP, 4 runs (99 atoms): 299 to 805 s each on 16 vCPUs (AMD EPYC, Intel Xeon).", "r²SCAN optical spectrum in VASP, 4 runs (99 atoms): 818 to 1,587 s each on 16 vCPUs (AMD EPYC, Intel Xeon)."]}